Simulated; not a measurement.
{"formula": "TaS2BrCl", "space_group": "P-1", "property": "band gap", "method": {"name": "HSE06, without phonons or spin–orbit coupling, but for the values that name the coupling", "program": "dft", "known_error": "We have no test on such crystals, and in our tests on other compounds of early transition metals HSE06 was usually wider than the measured gap, mostly an edge of absorption, by 0.4 to 1.0 eV."}, "notes": ["HSE06's band edges were sought on its k-mesh, at points where the ground state's bands lie at or near their edges, and where its own levels pointed to a narrower gap. So a place that symmetry doesn't fix is usually taken from those bands, and is only rough.", "The change that spin–orbit coupling makes to the gap is from HSE06 made self-consistent with it.", "Coordinates of k are in the reciprocal axes of the conventional cell."], "values": {"band_gap_eV": 2.39, "gap_type": "indirect, but nearly direct", "valence_top_at": "near k = (−0.33, 0.11, 0.51)", "conduction_bottom_at": "near k = (−0.45, 0.07, 0.33)", "least_direct_gap_eV": 2.4, "least_direct_gap_at": "zone-boundary point k = (0.5, 0, −0.5)", "band_gap_with_spin_orbit_eV": 2.36, "least_direct_gap_with_spin_orbit_eV": 2.38}, "structure": {"cell": {"a": 6.38, "b": 6.407, "c": 7.236, "alpha": 64.44, "beta": 86.74, "gamma": 61.31}, "sites": [["Ta", "2i", 0.2468, 0.122, -0.0005], ["S", "2i", 0.43, 0.1599, 0.6818], ["S", "2i", 0.4707, 0.7937, 0.865], ["Br", "2i", 0.0346, 0.6621, 0.7576], ["Cl", "2i", 0.1337, 0.7681, 0.2207]], "relaxed_in": "r²SCAN+rVV10", "starting_structure": "a calculated one, made by putting other elements into a structure from the Materials Project or the Crystallography Open Database and relaxing it with the learned potential PET-OMat"}, "ground_state": {"method": "r²SCAN+rVV10", "program": "dft", "energy_above_hull_meV_per_atom": 25, "band_gap_eV": 1.65, "band_gap_with_spin_orbit_eV": 1.63, "magnetic_order": "none"}, "notes_on_the_results": {"notes": ["At their nearest, the two edges' k-points lie 0.22 Å⁻¹ apart."]}, "run_times": {"this_property": ["HSE06 single point with band energies, 2 runs (10 atoms): 16 s (48 k-points, bands at 6 k-points) and 16 s (3×3×3 k-mesh, bands at 3 k-points) on 16 vCPUs (Intel Xeon).", "HSE06+SOC single point with band energies (10 atoms, 3×3×3 k-mesh, bands at 3 k-points): 96 s on 16 vCPUs (Intel Xeon).", "Together these used 34 vCPU-minutes."]}}